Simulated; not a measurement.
{"formula": "CaAlGe", "space_group": "P6_3/mmc", "property": "plasma frequency and Fermi velocity", "method": {"name": "r²SCAN", "program": "The DFT code and BoltzTraP2 26.3.1", "known_error": "In our tests on 28 metals, its plasma frequencies missed the measured ones by 13% in the median and were mostly too high, most of all in the magnets Fe and FeSn, at 1.7 and 2.6 times the measured."}, "notes": ["BoltzTraP2 interpolated the bands from 480 irreducible k-points. The sums over the Fermi surface are at 300 K, without spin–orbit coupling. The plasma frequency is Drude's, unscreened. All electrons are taken to have one mean free path λ, which isn't calculated. Correlations that make electrons heavier are left out."], "values": {"plasma_frequency_eV": 2.42, "rms_fermi_velocity_1e5_m_per_s": 5.19, "resistivity_times_mean_free_path_1e-16_ohm_m2": 48.0, "lowest_plasma_frequency_eV": 2.22, "highest_plasma_frequency_eV": 2.51, "resistivity_times_mean_free_path_along_best_axis_1e-16_ohm_m2": 41.7, "resistivity_times_mean_free_path_along_worst_axis_1e-16_ohm_m2": 68.6}, "structure": {"cell": {"a": 4.237, "c": 17.334}, "sites": [["Ca", "2a", 0, 0, 0], ["Ca", "2b", 0, 0, 0.25], ["Al", "4f", "1/3", "2/3", 0.148], ["Ge", "4f", "1/3", "2/3", 0.6134]], "relaxed_in": "r²SCAN", "starting_structure": "a calculated one from the Alexandria database"}, "ground_state": {"method": "r²SCAN", "program": "dft", "energy_above_hull_meV_per_atom": 17, "magnetic_order": "none"}, "notes_on_the_results": {"notes": ["The plasma frequency is 2.51 eV in the ab plane and 2.22 along c, with a root mean square of 2.42. On their own k-mesh, these sums have 0.19 states per eV and atom at the Fermi level.", "The resistivity times λ is 41.7 × 10⁻¹⁶ Ω m² in the ab plane and 68.6 along c, with a harmonic mean of 48.0."]}, "run_times": {"this_property": ["r²SCAN single point with band energies (12 atoms, 243 k-points, bands at 32 k-points): 16 s on 4 vCPUs (AMD EPYC).", "r²SCAN single point with band energies, 6 runs (12 atoms, 243 k-points): from 9 s (bands at 208 k-points) to 15 s (bands at 320 k-points) on 16 vCPUs (AMD EPYC), summing to 78 s.", "BoltzTraP2, band interpolation and Boltzmann transport, 4 runs (12 atoms, 6 bands): from 3 s (32 irreducible k-points) to 7 s (480 irreducible k-points) on 4 vCPUs (AMD EPYC), summing to 19 s.", "Together these used 23 vCPU-minutes."]}}